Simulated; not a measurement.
{"formula": "Sr2Zn3Ge", "space_group": "Pmm2", "property": "orbital make-up of the electronic states", "method": {"name": "r²SCAN, with Löwdin's projections of the states", "program": "our DFT code", "known_error": "In our tests on 61 crystals, our DFT code and VASP agreed within 0.05 eV on a centre and 1 point on a share nine times in ten, but another choice of orbitals often changes a share by 10 to 60% of itself, and typically moves a centre by 0.1 eV, or by 0.3 for an early metal's d and 0.7 for a metal's p."}, "notes": ["Our DFT code projects the states on free atoms' orbitals, made orthogonal by Löwdin's method, and our own script averages over energy, so counts and shares are approximate.", "A shell's centre is the mean energy of the middle 80% of its filled states, over all its element's atoms, and its marks are the means around their 10% and 90% points. Its count includes its share of the bonds, so a formally empty shell has one too.", "In our tests against measurement (in arXiv:1505.05245 and arXiv:2007.11150), r²SCAN put the d states of Zn and Cd 1.6 to 3.2 eV too high.", "Energies are from the Fermi level, and states are counted down to −17 eV. A shell may have gaps between its marks, so its centre is a mean and needn't be a level. Weight in a distant band can pull a mark far out, and the centre too.", "Densities of states are of both spins, and are converged to about 5%, except beside narrow peaks and in dips. Those at the Fermi level are averaged over about 0.1 eV, so beside a steep edge they take in its tail.", "The empty d shell of Sr is projected on for the shares, and not for the counts.", "The d shell of Sr is wide enough to take in part of the neighbours' states, so its weight at the Fermi level can be too high."], "caution": "Some of these results are doubtful; see the notes after them.", "structure": {"cell": {"a": 4.313, "b": 4.536, "c": 7.672}, "sites": [["Sr", "1a", 0, 0, 0], ["Sr", "1c", 0.5, 0, 0.4824], ["Zn", "1b", 0, 0.5, 0.3207], ["Zn", "1b", 0, 0.5, 0.6526], ["Zn", "1d", 0.5, 0.5, 0.8296], ["Ge", "1d", 0.5, 0.5, 0.1565]], "relaxed_in": "r²SCAN", "starting_structure": "a calculated one from the Alexandria database"}, "values": {"filled_shells": {"Zn 3d": {"electrons_per_atom": 10.0, "centre_eV": -7.32, "lower_mark_eV": -7.7, "upper_mark_eV": -7.0}, "Ge 4s": {"electrons_per_atom": 1.7, "centre_eV": -8.13, "lower_mark_eV": -9.3, "upper_mark_eV": -3.5}, "Ge 4p": {"electrons_per_atom": 4.3, "centre_eV": -1.86, "lower_mark_eV": -4.8, "upper_mark_eV": -0.5}}, "states_at_the_fermi_level_per_eV_per_atom": 0.48, "mean_states_per_eV_per_atom_in_ranges_from_the_fermi_level": {"−1.5 to 0 eV": 0.54, "−0.3 to 0 eV": 0.47, "0 to 0.3 eV": 0.48, "0 to 1.5 eV": 0.47}, "shares_at_the_fermi_level_percent": {"Sr 4d": 43, "Ge 4p": 13, "Ge 4s": 1, "Zn 3d": 1, "the rest": 42}, "states_at_the_fermi_level_per_eV_per_atom_of_its_element": {"Sr 4d": 0.62, "Zn 3d": 0.007, "Ge 4s": 0.023, "Ge 4p": 0.37}}, "ground_state": {"method": "r²SCAN", "program": "our DFT code", "energy_above_hull_meV_per_atom": 36, "magnetic_order": "none"}, "notes_on_the_results": {"notes": ["Within 1.5 eV of the Fermi level the density of states, per eV and atom and averaged over about 0.1 eV, is highest (0.61) at −0.65 eV. Within 1.5 eV of the Fermi level it is lowest (0.40) at +1.20 eV.", "The rest of the states lies in shells that aren't named, such as most elements' outer s, or in no orbital, as between the atoms. At the Fermi level it is so large that the named shells are a poor description. Most metals' empty p shells aren't projected on, so their neighbours' counts and shares take in part of that weight."]}, "run_times": {"this_property": ["Our DFT code, r²SCAN single point with density of states, 2 runs (6 atoms, 320 k-points, 2,025-point k-mesh for the density of states): 28 to 32 s each on 16 vCPUs (AMD EPYC).", "Of these, the runs added for the analysis of the shells (methods run: r²SCAN) used 7.5 vCPU-minutes.", "Of these, the runs added for the analysis of the Fermi level (methods run: r²SCAN) used 8.5 vCPU-minutes.", "A calculation may also rest on runs that weren't added for it."]}}